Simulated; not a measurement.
{"formula": "CeNi4PdH7", "space_group": "F-43m", "property": "magnetic ground state among collinear orders", "method": {"name": "r²SCAN", "program": "dft", "known_error": "On compounds of Ce, Yb and the actinides in our tests, it told rightly whether a magnet has a net moment or is an antiferromagnet in 29 of 41, and gave moments to 30 of 43 that have no magnetic order. Its competing phases and elements may have used any of our builds. Put on one zero, their energies agreed within 0.13 meV per atom in nine of ten, but about one magnetic run in fifty ended in another state."}, "notes": ["The moments are spins alone, and a site's is that within a sphere whose radius is about 0.4 of its atom's shortest bond.", "The polarisation is averaged over about 0.1 eV.", "r²SCAN leaves the 4f electron of trivalent Ce at the Fermi level, which can make an insulator a metal. A partly filled 4f shell has several states in r²SCAN, and a calculation can end in one that is up to 0.1 eV per atom above the lowest.", "r²SCAN can give a metal moments that are too large, or that the real one lacks, and can choose the wrong order.", "The moment on Ce is the spin alone, without the orbital moment, which opposes the spin and is usually larger."], "caution": "Some of these results are doubtful; see the notes after them.", "structure": {"cell": {"a": 7.547}, "sites": [["Ce", "4a", 0, 0, 0], ["Ni", "16e", 0.6244, 0.6244, 0.6244], ["Pd", "4c", 0.25, 0.25, 0.25], ["H", "4b", 0.5, 0.5, 0.5], ["H", "24g", 0, 0.25, 0.25]], "relaxed_in": "r²SCAN", "starting_structure": "a calculated one, made by putting other elements into a structure from the Materials Project or the Crystallography Open Database and relaxing it with the learned potential PET-OMat"}, "values": {"magnetic_order": "ferromagnetic", "kind_of_order_is_decided_in_this_method": false, "net_moment_μB_per_formula_unit": 0.96, "magnetisation_T": 0.1, "site_moments_μB": {"Ce": 0.93}, "spin_polarisation_at_fermi_level_percent": 66, "list_of_orders": [{"order": "spins opposed in 2/3 of the Ce–Ce pairs at 5.34 Å", "energy_meV_per_magnetic_atom": -0.6}, {"order": "spins opposed in 1/4 of the Ce–Ce pairs at 5.34 Å", "energy_meV_per_magnetic_atom": -0.1}, {"order": "parallel spins", "energy_meV_per_magnetic_atom": 0}, {"order": "spins opposed in half of the Ce–Ce pairs at 5.34 Å", "energy_meV_per_magnetic_atom": 154}]}, "ground_state": {"method": "r²SCAN", "program": "dft", "energy_above_hull_meV_per_atom": 32}, "notes_on_the_results": {"notes": ["By their coarse meshes of k-points, the list's energies can be several meV off.", "The magnetic order is undecided, since the lowest states are too close to rank with confidence. One of them has opposed spins and no net moment, and the values are for another.", "No state is clearly lower than this one, of those found from ten collinear starts. The list's distances and energies, per Ce, are from rougher runs with fewer k-points, on the structure relaxed from parallel spins. With the full k-points, and relaxed only where that promised a gain, the best other state lies 0.5 meV per Ce lower. That is so slight that parallel spins are shown by convention. The list leaves out further states, from +26 up."]}}